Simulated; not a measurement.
{"material": "amorphous Al₄₈Zr₃₁La₂₁ oxynitride with 13% N", "nominal_atomic_percent": {"Al": 18.79, "La": 8.22, "N": 7.91, "O": 52.94, "Zr": 12.14}, "how_its_cells_were_made": "The learned potential PET-MAD-S 1.6 cooled 6 melts of about 101 atoms (starting temperature 3800 to 4300 K) at 84 to 94 K/ps, with its pressure corrected to DFT's, to 45% of their starting temperature, and then to 300 K in a few ps. VASP, in r²SCAN+rVV10 without spin, then relaxed each glass's atoms and volume at 0 K. Springs kept the hot anions from pairing. So fast a quench leaves more disorder than a real glass has, and the composition may really crystallise or unmix.", "cell": "Number 6 of 6. One cell's values scatter about the glass's.", "atoms_in_the_cell": {"Al": 19, "La": 9, "N": 8, "O": 54, "Zr": 12}, "structure": {"method": "A learned potential's quench, last relaxed in r²SCAN+rVV10 by our DFT code.", "cubic_cell_side_angstrom": 10.991, "positions_angstrom": {"Al": [[8.42, 1.05, 7.73], [6.88, 1.82, 0.74], [4.32, 1.96, 3.23], [4.57, 0.02, 1.21], [2.15, 0.63, 10.35], [4.2, 1.37, 6.27], [8.01, 10.18, 5.11], [0.83, 0.55, 7.42], [9.51, 1.56, 4.87], [6.01, 10.23, 7.21], [10.17, 6.73, 8.02], [5.36, 10.35, 4.12], [0.07, 9.48, 5.03], [5.88, 8.13, 2.33], [1.62, 1.03, 4.76], [1.45, 6.98, 5.74], [0.11, 2.5, 9.63], [7.65, 7.7, 7.18], [5.79, 1.39, 9.17]], "La": [[8.74, 6.97, 4.28], [10.94, 3.96, 6.49], [6.74, 3.99, 6.03], [5.89, 4.67, 1.7], [4.78, 7.31, 5.79], [2.68, 8.55, 8.45], [2.05, 3.13, 1.24], [3.11, 3.8, 8.63], [10.04, 9.97, 9.85]], "N": [[8.1, 0.48, 0.69], [1.8, 5.48, 1.37], [2.8, 10.68, 0.78], [7.71, 7.82, 2.22], [0.47, 1.23, 10.97], [4.81, 2.49, 4.96], [7.0, 0.11, 8.46], [2.01, 8.06, 2.14]], "O": [[6.97, 5.79, 10.84], [2.08, 5.83, 4.53], [0.85, 2.31, 8.06], [3.97, 3.7, 2.63], [1.63, 10.7, 8.92], [10.67, 3.48, 1.75], [9.42, 2.66, 10.09], [5.75, 9.59, 1.28], [1.86, 7.1, 10.15], [6.85, 7.74, 8.72], [8.05, 8.94, 10.8], [0.69, 6.3, 7.18], [0.13, 1.61, 5.54], [9.49, 1.52, 3.14], [5.28, 8.62, 3.91], [4.84, 9.41, 8.17], [0.95, 4.09, 9.97], [7.87, 3.1, 1.53], [8.13, 2.77, 7.72], [7.16, 6.47, 6.03], [10.28, 6.74, 1.53], [4.03, 6.31, 7.96], [10.34, 5.27, 4.0], [5.21, 0.26, 10.44], [7.57, 5.02, 3.45], [9.4, 9.54, 4.3], [6.4, 4.75, 8.31], [4.63, 7.97, 10.35], [4.74, 1.96, 7.86], [8.45, 0.64, 5.94], [4.88, 6.76, 1.96], [2.51, 0.83, 6.28], [0.29, 7.77, 4.66], [0.44, 10.0, 6.61], [6.54, 2.65, 10.19], [9.39, 5.14, 7.97], [9.37, 5.23, 10.65], [3.0, 2.17, 10.23], [10.02, 0.55, 8.25], [7.09, 9.16, 6.24], [4.2, 5.19, 10.67], [2.37, 3.83, 6.38], [10.22, 7.45, 9.67], [1.1, 10.52, 3.96], [2.36, 2.13, 3.62], [10.34, 9.89, 1.4], [5.15, 10.86, 5.82], [8.97, 3.22, 5.09], [7.07, 10.58, 3.68], [5.36, 1.7, 1.67], [4.9, 5.22, 5.06], [4.2, 0.14, 3.12], [9.34, 7.87, 7.02], [2.68, 8.09, 6.2]], "Zr": [[9.76, 1.74, 1.01], [3.36, 4.09, 4.67], [1.39, 9.92, 1.99], [0.88, 6.48, 2.88], [0.36, 5.84, 10.82], [9.15, 3.81, 3.1], [8.54, 7.0, 0.37], [6.1, 9.42, 10.04], [8.11, 4.11, 9.38], [5.43, 6.21, 9.36], [3.2, 6.95, 0.75], [8.32, 9.91, 1.97]]}}, "density": {"method": "The volume that VASP's r²SCAN+rVV10 gave after the learned potential's quench.", "known_error": "It was 4% from the measured density (root mean square) in 45 oxide glasses and dense films.", "g_per_cm3": 4.79}, "thermal_conductivity": {"method": "Calculated by the harmonic theory of Allen and Feldman, in r²SCAN+rVV10 without spin, by our plane-wave PAW DFT code. That relaxed the cell's atoms again at its volume, to 0.003 eV/Å, and found its force constants by perturbation theory, at 500 eV and Γ. They were interpolated to 4×4×4 wavevectors, with the long-ranged forces of the Born charges. A mode's diffusivity sums its couplings to the others by the heat flux, and we gave that sum's delta function a Gaussian's standard deviation of 1.2 meV, which is four spacings of the lower half of the modes. The modes have Bose–Einstein statistics, and the structure is frozen at every temperature. Anharmonicity, the long free paths of sound waves, any electrons' heat and a film's interfaces are left out.", "known_error": "It usually reads low, and it failed its check on films. For about 55 bulk oxide glasses at room temperature, it gave a median 0.8 of the measured value, and 0.65 to 1.1 for eight in ten. About a quarter of those were measured as diffusivities, which we multiplied by our own heat capacities. For 19 oxide and nitride films the median was 0.8 too, but that range was 0.5 to 1.6, and it predicted the changes between one laboratory's films no better than assuming none. In–Zn and In–Ga–Zn oxides read 0.45 to 0.75, and no oxide of Hf or Zr could be checked. Other temperatures are nearly unchecked, and the cold values can be much lower still, as Si₃N₄'s was at 100 K.", "at_300_k_w_per_m_k": 0.929, "along_x_y_and_z_at_300_k_w_per_m_k": [0.954, 0.835, 0.999], "by_temperature_w_per_m_k": {"100 K": 0.434, "150 K": 0.622, "200 K": 0.76, "250 K": 0.858, "300 K": 0.929, "400 K": 1.02, "500 K": 1.07, "600 K": 1.1}}, "dielectric_response": {"method": "Perturbation theory in r²SCAN+rVV10 by our DFT code, on a shifted 2×2×2 mesh, with the ions' part from the harmonic modes at Γ. One soft mode can dominate that part in a cell.", "known_error": "These weren't themselves checked against measurements. In 356 oxide cells both constants were a median 2% above those of a method in VASP, whose static constant erred by about 25% against measured oxides. That one was 1.6 to 1.8 times too high for five of nine films with much La or Zr, and only 0.4 to 0.6 of the four highest measured constants, those of Nb₂O₅, SrTa₂O₆, LaLuO₃ and a bismuth borate.", "electronic_dielectric_constant": 4.05, "static_dielectric_constant": 18.5, "mean_born_charges_e": {"Al": 2.8, "La": 4.15, "N": -2.78, "O": -2.31, "Zr": 4.68}}, "run_times": ["r²SCAN+rVV10 relaxation, perturbation theory with a field and Allen–Feldman sums in our DFT code (102 atoms): 512 s on 16 vCPUs (AMD EPYC)."]}